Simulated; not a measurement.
{"formula": "Sb2O5", "space_group": "C2/c", "property": "relaxed structure and ground state", "method": {"name": "vdW-DF-cx", "program": "VASP 6.6.1", "in_general": "The crystal is relaxed with density functional theory in VASP, a plane-wave PAW code, using vdW-DF-cx, a nonlocal van der Waals functional, with spin. DFT starts from a learned potential's guess (PET-MAD or PET-OMat) where that lies near the starting structure, and from the starting structure too where the guess goes far. A few collinear magnetic orders are tried wherever a moment survives, and the relaxation keeps the starting symmetry unless such an order lowers it. All this is at 0 K, for perfectly ordered crystals, without zero-point energy, spin–orbit coupling or a Hubbard U. VASP gives the energies, forces and stresses, and our own optimiser moves the atoms and the cell, with the stress corrected for the finite cutoff.", "caveats": ["This is the usual monoclinic Sb₂O₅. An early report has it as cubic."]}, "values": {"volume_Å3_per_atom": 11.69, "density_g_per_cm3": 6.57, "formation_energy_eV_per_atom": -1.313, "band_gap_eV": 0.67, "least_direct_gap_eV": 0.75, "magnetic_order": "none"}, "structure": {"cell": {"a": 12.743, "b": 4.836, "c": 5.467, "beta": 103.77}, "sites": [["Sb", "8f", 0.1377, 0.2394, 0.2794], ["O", "4e", 0, 0.4249, 0.25], ["O", "8f", 0.1005, 0.0904, 0.9442], ["O", "8f", 0.2024, 0.4186, 0.6248]], "relaxed_in": "vdW-DF-cx", "starting_structure": "a measured one from the Crystallography Open Database", "before_relaxation": {"space_group": "C2/c", "cell": {"a": 12.646, "b": 4.782, "c": 5.425, "beta": 103.91}, "sites": [["Sb", "8f", 0.1378, 0.2409, 0.2798], ["O", "4e", 0, 0.4194, 0.25], ["O", "8f", 0.1029, 0.0853, 0.949], ["O", "8f", 0.2029, 0.4201, 0.6248]]}}, "measured": ["Measured at an unlisted temperature: a = 12.646 Å, b = 4.782 Å, c = 5.425 Å and β = 103.91° (Jansen, Acta Crystallographica B, 1979; COD 9011205). The relaxed volume is 2.8% larger. In the measured cell, the relaxed fractional coordinates put every atom within 0.05 Å of its measured place."], "notes_on_the_results": {"notes": ["Relaxed Sb₂O₅: space group C2/c, 14 atoms in the primitive cell, 11.69 Å³ per atom, 6.57 g/cm³", "Neighbours: Sb has 6 O at 1.92 to 2.12 Å [SbO₆ octahedron, uneven bonds, angles 77 to 96°]. O1 has 2 Sb at 1.94 Å (125° apart). O2 has 2 Sb at 1.92 and 1.95 Å (136° apart). O3 has 3 Sb (1 at 2.06, 1 at 2.11 and 1 at 2.12 Å). The shortest Sb–Sb distance is 3.28 Å.", "Formation energy: −1.313 eV per atom, from rhombohedral Sb (space group R-3m) and O₂ molecules.", "Magnetism: no moments survive from a start with parallel spins.", "Band gap (vdW-DF-cx): 0.67 eV, indirect, from a point near k = (0.28, 0, −0.15) to Γ. At their nearest, the two edges' k-points lie 0.20 Å⁻¹ apart. The least direct gap is 0.75 eV, at Γ. Here k is in the reciprocal axes of the conventional cell."]}, "run_times": {"this_calculation": ["VASP, vdW-DF-cx single point, 2 runs (14 atoms): 69 s (36 k-points, spin-polarised, light settings) and 2.5 min (120 k-points) on 16 vCPUs (AMD EPYC).", "The learned potential PET-OMat, finite-difference Hessian to precondition DFT's relaxation (14 atoms): 14 s on 4 vCPUs (AMD EPYC).", "VASP, vdW-DF-cx relaxation (14 atoms, 60 k-points, 3 steps): 3.8 min on 16 vCPUs (Intel Xeon).", "VASP, vdW-DF-cx single point with band energies (14 atoms, 120 k-points, bands at 233 k-points): 6.0 min on 16 vCPUs (Intel Xeon).", "Together these used 3.6 vCPU-hours."]}}